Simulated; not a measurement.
{"formula": "Ba2InSbSe5", "space_group": "Cmc2_1", "property": "relaxed structure and formation energy", "method": {"name": "r²SCAN+rVV10", "program": "dft", "known_error": "On compounds with a large volume per atom in our tests, it missed measured formation enthalpies by 0.06 eV per atom and volumes by 1.7% on average. Its competing phases and elements may have used any of our builds. Put on one zero, their energies agreed within 0.13 meV per atom in nine of ten, but about one magnetic run in fifty ended in another state."}, "notes": ["The values with spin–orbit coupling rest on a further run, with no atom moved. All the others leave it out.", "The hull is built from a list of measured and predicted phases of these elements, in the same method. Most of those were relaxed by a learned potential and then loosely by DFT, which in a few left the potential's cell as it was.", "A label such as Ba1 counts that element's sites, in the structure's order.", "The formation energy is relative to bcc Ba, fcc In, rhombohedral Sb and trigonal Se.", "Our list of phases has no other structure of this formula, so none was compared.", "Without spin–orbit coupling, a narrow gap in r²SCAN+rVV10 of a compound of Sb, Te, Hg or Tl can be too wide as well as too narrow."], "caution": "Some of these results are doubtful; see the notes after them.", "structure": {"cell": {"a": 4.304, "b": 19.022, "c": 13.157}, "sites": [["Ba", "4a", 0, 0.1134, 0], ["Ba", "4a", 0, 0.1297, 0.3788], ["In", "4a", 0, 0.4393, 0.2418], ["Sb", "4a", 0, 0.218, 0.6658], ["Se", "4a", 0, 0.0439, 0.6306], ["Se", "4a", 0, 0.2836, 0.0252], ["Se", "4a", 0, 0.3104, 0.3213], ["Se", "4a", 0, 0.3545, 0.687], ["Se", "4a", 0, 0.4963, 0.9121]], "relaxed_in": "r²SCAN+rVV10", "before_relaxation": {"source": "a measured one from the Crystallography Open Database", "space_group": "Cmc2_1", "cell": {"a": 4.305, "b": 18.968, "c": 13.034}, "sites": [["Ba", "4a", 0, 0.1133, 0], ["Ba", "4a", 0, 0.128, 0.3789], ["In", "4a", 0, 0.4389, 0.238], ["Sb", "4a", 0, 0.2205, 0.6642], ["Se", "4a", 0, 0.0442, 0.6281], ["Se", "4a", 0, 0.2834, 0.0225], ["Se", "4a", 0, 0.3099, 0.3173], ["Se", "4a", 0, 0.3561, 0.6868], ["Se", "4a", 0, 0.4982, 0.9101]]}}, "values": {"formation_energy_eV_per_atom": -1.403, "energy_above_hull_meV_per_atom": 0, "cohesive_energy_eV_per_atom": 4.0, "band_gap_eV": 1.12, "gap_is_direct": false, "least_direct_gap_eV": 1.62, "density_g_per_cm3": 5.59, "volume_Å3_per_atom": 29.92, "magnetic_order": "none", "formation_energy_with_spin_orbit_eV_per_atom": -1.4, "band_gap_with_spin_orbit_eV": 1.09, "least_direct_gap_with_spin_orbit_eV": 1.57, "dimensions_of_bonding": 3, "is_polar": true, "nearest_neighbours_Å": {"In–Se": 2.55, "Sb–Se": 2.61, "Ba–Se": 3.25}, "neighbours": {"Ba1 and Ba2": "8 Se at 3.25 to 3.69 Å", "In": "4 Se (1 at 2.55, 2 at 2.62 and 1 at 2.66 Å) [InSe₄ tetrahedron, angles 96 to 116°]", "Sb": "6 Se at 2.61 to 3.34 Å", "Se1": "2 In at 2.62 Å (110° apart), 1 Sb at 3.34 Å and 2 Ba at 3.45 and 3.69 Å", "Se2": "2 Sb at 2.84 Å (99° apart) and 3 Ba (1 at 3.25 and 2 at 3.33 Å)", "Se3": "1 In at 2.66 Å, 2 Sb at 3.02 Å and 3 Ba (2 at 3.50 and 1 at 3.52 Å)", "Se4": "1 Sb at 2.61 Å and 4 Ba (2 at 3.32 and 2 at 3.33 Å)", "Se5": "1 In at 2.55 Å and 4 Ba (2 at 3.25 and 2 at 3.31 Å)"}, "shortest_distances_of_other_pairs_Å": {"In–Sb": 3.82}, "lowest_mixture_of_other_formulas": [{"formula": "Ba2In2Se5", "space_group": "Pbca", "share_of_atoms": 0.5, "formation_energy_eV_per_atom": -1.519, "structure_is_from": "the Materials Project"}, {"formula": "BaSb2Se4", "space_group": "P2_1/c", "share_of_atoms": 0.389, "formation_energy_eV_per_atom": -0.944, "structure_is_from": "the Materials Project"}, {"formula": "BaSe", "space_group": "Fm-3m", "share_of_atoms": 0.111, "formation_energy_eV_per_atom": -2.395, "structure_is_from": "the Materials Project"}], "energy_above_that_mixture_meV_per_atom": -11}, "measured": ["Measured at 153 K: a = 4.305 Å, b = 18.968 Å and c = 13.034 Å (Hao et al., Journal of Solid State Chemistry, 2012; COD 1562734). The relaxed volume is 1.2% larger. In the measured cell, the relaxed fractional coordinates put every atom within 0.05 Å of its measured place.", "The measured optical gap is 1.92 eV, at an unstated temperature, taken here to be of the form with space group Cmc2_1 (from a paper on the web site osti.gov).", "Measured on Ba2InSbSe5 (orthorhombic): density 5.65 g/cm³ (153 K, calculated from X-ray cell).", "Measured: volume 29.56 Å³/atom (153 K, diffraction)."], "notes_on_the_results": {"notes": ["A learned potential took the relaxation's first steps, and DFT finished it. Its relaxation looked for no distortion of lower symmetry, except any that an order of spins or orbitals brings. A separate calculation of its harmonic phonons, in the same method, gave an imaginary mode. That may mean that the crystal would distort at 0 K. These values are for the structure as given.", "Through its 8 Se, Ba1 shares faces with 3 Ba, edges with 3 Ba, 2 In and 3 Sb, and corners with 4 Ba, 2 In and 3 Sb. Through its 8 Se, Ba2 shares faces with 3 Ba and 1 Sb, edges with 3 Ba and 2 Sb, and corners with 4 Ba, 5 In and 2 Sb. Through its 4 Se, In shares edges with 2 Ba and 2 Sb, and corners with 7 Ba and 2 In (In–Se–In 110°). Through its 6 Se, Sb shares a face with 1 Ba, edges with 5 Ba, 2 In and 2 Sb, and corners with 5 Ba.", "The relaxed crystal is itself among the listed phases, one from the Materials Project, and the Materials Project or the COD lists a sample in its space group.", "No moments survive from a start with parallel spins.", "The band gap is indirect, from a point near k = (0.27, 0.95, 0.01) to Γ. The least direct gap lies at Γ. Here k is in the reciprocal axes of the conventional cell."]}, "run_times": {"relaxation_and_ground_state": ["r²SCAN+rVV10 single point, 3 runs (18 atoms): from 30 s (10 k-points) to 2.2 min (20 k-points, spin-polarised) on 4 vCPUs, summing to 3.5 min.", "r²SCAN+rVV10 relaxation (18 atoms, 20 k-points, 8 steps): 73 s on 4 vCPUs (Intel Xeon 6975P-C).", "r²SCAN+rVV10 single point with band energies, 3 runs (18 atoms, 20 k-points): from 29 s (bands at 17 k-points) to 3.9 min (bands at 49 k-points) on 4 vCPUs, summing to 5.2 min.", "r²SCAN+rVV10+SOC single point with band energies (18 atoms, 10 k-points, bands at 11 k-points): 32 s on 16 vCPUs (AMD EPYC).", "Together these used 48 vCPU-minutes."]}}